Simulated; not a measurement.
{"material": "amorphous Zn₆₆Si₂₂Ga₁₂ oxide", "family": "amorphous oxide semiconductors", "design": {"base": "Zn", "second": "Si", "second_percent": 22, "third": "Ga", "third_percent": 12, "fourth": null, "fourth_percent": 0}, "nominal_atomic_percent": {"Ga": 5.26, "O": 56.14, "Si": 9.65, "Zn": 28.95}, "method": "One cell of this glass, which learned potentials quenched from the melt and DFT then relaxed. One cell's values scatter about the glass's. Springs kept the hot anions from pairing. So fast a quench leaves more disorder than a real glass has, and the composition may really crystallise or unmix. VASP then calculated the cells in r²SCAN+rVV10 at one k-point, without spin. A cell counts as relaxed if no force is over 0.15 eV/Å. A learned potential proposes how the ions follow a strain or a field, and directions in which it slides are pinned. That can leave one cell's modulus a fifth too high. The moduli are Voigt's averages, an upper bound. Neighbours are counted within 1.32 times the cation's usual distance to its three nearest anions, and their means are over the cations. The mean bond length averages each kind of bond's median. The formation energy is from the elements' crystals and molecules, whose runs had their own cutoff and k-meshes, with no correction. The electrons' responses are plain r²SCAN's. The spectrum is of independent electrons on a finer mesh, with the empty bands raised by HSE06's shift. Tauc's line is fitted where α is 30,000 to 200,000 per cm, and no gap is given where it ends well below the cells' lowest transitions. The index is at 633 nm, from ε∞ in a finite field, with that spectrum's dispersion.", "check_against_measurements": {"summary": "Against measurements on dense films and bulk glasses of oxides and oxynitrides, this method's mean error, and its root-mean-square error in a change, were: density 1% low and 5% (45 cases); Young's modulus 18% low and 21% (29 cases); index 1% high and 3% (34 cases); dielectric constant κ 3% low and 37% (76 cases); Tauc gap 13% low and 23% (31 cases, and 1 with no value). Over amorphous materials of all sorts, they were 1% high and 2% for 50 bond lengths, and 1% high and 13% for 53 coordination numbers. No formation energy or thermal conductivity was compared.", "properties": {"density": {"bar": "met", "least_change_taken_as_resolved": "12%"}, "Young's modulus": {"bar": "missed, with an error in a change of 21% (23% among films), against a bar of 11% and 64% for predicting no change", "least_change_taken_as_resolved": "26%"}, "refractive index": {"bar": "missed, with an error in a change of 4.1% among films, against a bar of 3.5% and 19% for predicting no change", "least_change_taken_as_resolved": "7%"}, "dielectric constant κ": {"bar": "missed, with an error in a change of 37% (45% among films), against a bar of 15% and 90% for predicting no change", "least_change_taken_as_resolved": "57%"}, "mean bond length": {"bar": "missed, with an error in a change of 2.7% among films, against a bar of 2% and 22% for predicting no change", "least_change_taken_as_resolved": "4%"}, "mean coordination number": {"bar": "missed, with an error in a change of 13% (15% among films), against a bar of 10% and 69% for predicting no change", "least_change_taken_as_resolved": "17%"}}}, "atoms_in_the_cell": {"Ga": 6, "O": 55, "Si": 9, "Zn": 28}, "density_g_per_cm3": 4.78, "youngs_modulus_gpa": 94.539, "mean_coordination": 4.186, "mean_bond_length_angstrom": 1.899, "formation_energy_ev_per_atom": -2.027, "bulk_modulus_gpa": 97.28, "shear_modulus_gpa": 35.328, "failures": [], "structure_from_the_learned_potential": {"cubic_cell_side_angstrom": 10.676, "positions_angstrom": {"Ga": [[9.502, 5.886, 0.913], [2.474, 6.653, 5.048], [9.735, 0.792, 9.229], [0.359, 4.859, 3.535], [10.35, 4.226, 8.82], [4.548, 9.961, 8.037]], "O": [[10.567, 3.063, 3.38], [9.785, 8.515, 2.705], [2.797, 2.523, 4.709], [2.639, 3.579, 1.859], [9.477, 2.539, 8.621], [2.065, 1.122, 0.751], [0.914, 10.65, 3.405], [0.307, 3.931, 6.917], [9.52, 4.377, 10.573], [4.028, 5.352, 9.716], [9.022, 0.918, 2.943], [4.46, 9.776, 6.287], [2.354, 7.046, 8.676], [5.22, 1.176, 8.161], [8.469, 2.496, 4.967], [8.356, 10.622, 8.352], [1.574, 9.696, 6.358], [9.81, 8.952, 5.686], [0.651, 0.394, 8.492], [9.642, 0.25, 0.335], [0.199, 1.177, 5.931], [8.083, 6.158, 2.012], [5.587, 2.183, 5.4], [3.109, 10.208, 9.099], [5.835, 9.416, 9.202], [6.368, 0.295, 2.789], [9.225, 5.557, 7.94], [4.075, 10.534, 3.976], [5.311, 4.979, 3.821], [6.758, 6.191, 5.852], [2.58, 1.445, 7.071], [7.446, 10.017, 5.098], [3.828, 2.64, 10.301], [2.421, 7.906, 3.631], [1.324, 8.994, 0.737], [6.458, 3.959, 8.392], [8.076, 3.295, 2.37], [9.999, 7.322, 10.554], [1.993, 5.029, 4.341], [5.487, 7.357, 0.223], [4.122, 6.527, 5.695], [3.048, 4.622, 7.462], [5.727, 4.726, 0.812], [5.624, 7.605, 3.847], [7.298, 7.251, 9.022], [3.519, 6.301, 1.419], [7.472, 9.135, 0.427], [6.999, 1.775, 0.017], [1.402, 4.77, 9.618], [1.0, 7.095, 6.069], [9.705, 5.677, 4.479], [4.317, 9.622, 1.599], [0.468, 5.836, 1.936], [4.318, 1.649, 2.018], [10.591, 8.436, 8.112]], "Si": [[2.69, 5.484, 8.743], [9.006, 2.485, 3.424], [3.157, 2.266, 1.058], [4.724, 5.934, 0.373], [5.486, 6.269, 4.866], [0.415, 8.514, 6.587], [4.784, 0.19, 2.549], [1.227, 0.542, 7.021], [6.565, 8.261, 10.075]], "Zn": [[6.933, 1.135, 4.591], [8.817, 7.064, 3.536], [9.184, 7.303, 8.786], [9.603, 2.553, 6.571], [8.379, 9.884, 6.685], [0.966, 7.853, 2.281], [9.334, 8.907, 0.803], [7.095, 5.625, 7.678], [3.638, 3.927, 3.644], [1.162, 1.727, 4.161], [8.279, 3.082, 0.3], [5.908, 2.798, 7.089], [2.354, 9.724, 4.318], [10.211, 5.62, 6.286], [2.976, 9.949, 0.262], [4.183, 7.835, 2.494], [5.715, 9.177, 4.997], [5.626, 3.361, 10.019], [2.134, 3.504, 6.288], [6.745, 0.586, 9.19], [4.031, 1.101, 5.605], [6.764, 4.783, 2.492], [3.334, 1.508, 8.873], [7.694, 0.417, 1.361], [9.686, 10.036, 3.996], [0.555, 0.174, 1.481], [1.965, 5.082, 0.839], [1.169, 8.088, 9.68]]}}, "structure_relaxed_by_dft": {"cubic_cell_side_angstrom": 10.551, "positions_angstrom": {"Ga": [[9.568, 5.669, 1.068], [2.832, 6.591, 5.518], [9.378, 0.846, 9.157], [0.66, 4.843, 3.623], [10.2, 4.179, 8.793], [3.684, 8.737, 8.08]], "O": [[10.524, 3.08, 3.461], [9.437, 8.397, 2.975], [2.86, 2.498, 4.701], [2.802, 3.596, 1.807], [9.167, 2.595, 8.531], [1.969, 1.196, 0.829], [0.938, 10.488, 3.44], [0.419, 3.86, 7.029], [9.552, 4.19, 0.029], [4.003, 5.17, 9.358], [8.777, 1.045, 3.644], [3.719, 8.35, 6.289], [2.621, 7.347, 8.89], [5.083, 1.538, 7.459], [8.351, 3.192, 5.125], [8.119, 10.444, 8.26], [1.46, 9.739, 6.421], [9.594, 8.808, 5.8], [0.48, 0.51, 8.516], [9.294, 0.769, 0.505], [0.08, 1.25, 5.893], [8.083, 6.184, 2.057], [5.74, 2.209, 4.772], [2.909, 10.058, 9.045], [5.424, 9.282, 8.682], [6.337, 0.006, 2.564], [9.174, 5.54, 7.868], [4.155, 10.36, 4.178], [5.46, 4.877, 3.469], [7.153, 6.264, 5.246], [2.42, 1.62, 7.088], [6.818, 9.798, 5.51], [3.925, 2.461, 10.143], [2.405, 7.726, 3.783], [1.183, 8.971, 0.985], [6.425, 4.113, 7.819], [8.108, 3.231, 2.363], [9.746, 7.234, 0.082], [2.264, 5.026, 4.464], [5.662, 7.082, 10.132], [4.581, 5.927, 5.643], [2.65, 5.292, 7.116], [5.864, 4.605, 0.458], [5.461, 7.538, 3.698], [7.353, 7.631, 8.18], [3.715, 6.257, 1.147], [7.299, 9.009, 0.072], [6.848, 1.754, 10.178], [1.369, 5.093, 9.516], [1.098, 7.149, 6.166], [9.897, 5.68, 4.52], [4.088, 9.434, 1.692], [0.655, 5.804, 2.0], [4.26, 1.52, 2.087], [10.503, 8.369, 8.214]], "Si": [[2.637, 5.712, 8.645], [8.903, 2.682, 3.681], [3.208, 2.219, 1.036], [4.841, 5.79, 0.064], [5.68, 6.125, 4.511], [0.384, 8.495, 6.666], [4.717, 0.06, 2.624], [1.081, 0.71, 7.058], [6.457, 8.284, 9.423]], "Zn": [[6.934, 0.77, 4.352], [8.548, 6.888, 3.974], [9.11, 7.163, 8.863], [9.431, 2.653, 6.587], [7.965, 9.18, 6.842], [0.804, 7.863, 2.583], [8.401, 8.13, 1.363], [7.257, 5.682, 7.177], [3.788, 3.845, 3.618], [1.199, 1.702, 4.187], [8.412, 2.692, 0.442], [6.272, 3.072, 6.309], [2.365, 9.537, 4.476], [10.395, 5.591, 6.325], [2.789, 9.948, 0.377], [3.924, 7.628, 2.492], [5.249, 8.853, 5.209], [5.721, 3.276, 9.464], [2.202, 3.582, 6.244], [6.419, 0.668, 8.423], [4.201, 1.384, 5.635], [6.814, 4.648, 2.15], [3.53, 1.31, 8.664], [7.233, 0.305, 0.878], [9.691, 9.975, 4.189], [0.369, 0.236, 1.498], [2.095, 5.101, 0.849], [0.955, 8.155, 9.846]]}}, "run_times": ["melt and quench on the learned potential PET-MAD-S 1.6 (with VASP's single points, to correct its pressure), 6 runs (96 to 105 atoms): 2,906 to 6,337 s each on 16 vCPUs (AMD EPYC).", "r²SCAN+rVV10 relaxation in VASP, 6 runs (96 to 105 atoms): 570 to 4,128 s each on 16 vCPUs (AMD EPYC, Intel Xeon).", "r²SCAN response to a field in VASP, 4 runs (96 to 100 atoms): 1,146 to 2,958 s each on 16 vCPUs (AMD EPYC, Intel Xeon).", "r²SCAN+rVV10 force constants in VASP, 4 runs (96 to 100 atoms): 890 to 1,460 s each on 16 vCPUs (AMD EPYC, Intel Xeon).", "r²SCAN+rVV10 elastic constants in VASP, 6 runs (96 to 105 atoms): 1,293 to 3,282 s each on 16 vCPUs (AMD EPYC, Intel Xeon).", "HSE06 levels in VASP, 4 runs (96 to 100 atoms): 152 to 241 s each on 16 vCPUs (Intel Xeon).", "r²SCAN optical spectrum in VASP, 4 runs (96 to 100 atoms): 1,061 to 2,751 s each on 16 vCPUs (AMD EPYC, Intel Xeon)."]}